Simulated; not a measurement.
{"material": "amorphous Zr₅₉Hf₃₁Nb₁₀ oxide", "family": "amorphous high-κ oxides", "design": {"base": "Zr", "second": "Hf", "second_percent": 31, "third": "Nb", "third_percent": 10, "fourth": null, "fourth_percent": 0, "nitrogen": 0}, "nominal_atomic_percent": {"Hf": 10.16, "Nb": 3.28, "O": 67.21, "Zr": 19.34}, "method": "One cell of this glass, which learned potentials quenched from the melt and DFT then relaxed. One cell's values scatter about the glass's. Springs kept the hot anions from pairing. So fast a quench leaves more disorder than a real glass has, and the composition may really crystallise or unmix. VASP then calculated the cells in r²SCAN+rVV10 at one k-point, without spin. A cell counts as relaxed if no force is over 0.15 eV/Å. A learned potential proposes how the ions follow a strain or a field, and directions in which it slides are pinned. That can leave one cell's modulus a fifth too high. The moduli are Voigt's averages, an upper bound. Neighbours are counted within 1.32 times the cation's usual distance to its three nearest anions, and their means are over the cations. The mean bond length averages each kind of bond's median. The formation energy is from the elements' crystals and molecules, whose runs had their own cutoff and k-meshes, with no correction. The electrons' responses are plain r²SCAN's. The spectrum is of independent electrons on a finer mesh, with the empty bands raised by HSE06's shift. Tauc's line is fitted where α is 30,000 to 200,000 per cm, and no gap is given where it ends well below the cells' lowest transitions. The index is at 633 nm, from ε∞ in a finite field, with that spectrum's dispersion.", "check_against_measurements": {"summary": "Against measurements on dense films and bulk glasses of oxides and oxynitrides, this method's mean error, and its root-mean-square error in a change, were: density 1% low and 5% (45 cases); Young's modulus 18% low and 21% (29 cases); index 1% high and 3% (34 cases); dielectric constant κ 3% low and 37% (76 cases); Tauc gap 13% low and 23% (31 cases, and 1 with no value). Over amorphous materials of all sorts, they were 1% high and 2% for 50 bond lengths, and 1% high and 13% for 53 coordination numbers. No formation energy or thermal conductivity was compared.", "properties": {"density": {"bar": "met", "least_change_taken_as_resolved": "12%"}, "Young's modulus": {"bar": "missed, with an error in a change of 21% (23% among films), against a bar of 11% and 64% for predicting no change", "least_change_taken_as_resolved": "26%"}, "refractive index": {"bar": "missed, with an error in a change of 4.1% among films, against a bar of 3.5% and 19% for predicting no change", "least_change_taken_as_resolved": "7%"}, "dielectric constant κ": {"bar": "missed, with an error in a change of 37% (45% among films), against a bar of 15% and 90% for predicting no change", "least_change_taken_as_resolved": "57%"}, "Tauc gap": {"bar": "missed, with an error in a change of 23%, against a bar of 9% and 39% for predicting no change", "least_change_taken_as_resolved": "26%"}, "mean bond length": {"bar": "missed, with an error in a change of 2.7% among films, against a bar of 2% and 22% for predicting no change", "least_change_taken_as_resolved": "4%"}, "mean coordination number": {"bar": "missed, with an error in a change of 13% (15% among films), against a bar of 10% and 69% for predicting no change", "least_change_taken_as_resolved": "17%"}}}, "known_limit": "In the comparison with measurements, five of nine films with much La or Zr had a calculated κ of 1.6 to 1.8 times the measured one, though two of LaLuO₃ had a third too little. So a rise in κ that comes from adding either may not be real.", "atoms_in_the_cell": {"Hf": 10, "Nb": 4, "O": 68, "Zr": 19}, "density_g_per_cm3": 6.623, "youngs_modulus_gpa": 118.466, "mean_coordination": 6.364, "mean_bond_length_angstrom": 2.109, "formation_energy_ev_per_atom": -3.568, "static_dielectric_constant": 24.775, "refractive_index": 2.189, "tauc_gap_ev": 4.478, "bulk_modulus_gpa": 91.094, "shear_modulus_gpa": 46.158, "electronic_dielectric_constant": 4.62, "hse06_gap_between_levels_at_gamma_ev": 4.445, "failures": [], "structure_from_the_learned_potential": {"cubic_cell_side_angstrom": 10.81, "positions_angstrom": {"Hf": [[5.106, 1.176, 2.666], [7.328, 1.274, 10.303], [4.409, 5.787, 1.866], [8.539, 7.033, 5.266], [9.238, 4.521, 7.898], [8.501, 10.305, 4.119], [6.699, 9.1, 7.606], [5.095, 0.925, 6.271], [8.59, 7.494, 9.737], [4.67, 7.11, 9.247]], "Nb": [[2.429, 4.406, 10.108], [3.074, 9.383, 1.247], [1.835, 1.914, 1.848], [5.815, 8.743, 3.076]], "O": [[5.756, 4.665, 5.696], [7.292, 4.635, 8.615], [0.358, 4.027, 6.99], [1.22, 9.275, 0.683], [2.567, 5.179, 1.134], [1.144, 1.513, 3.657], [4.927, 0.493, 8.295], [0.694, 3.522, 2.003], [8.402, 5.385, 6.328], [3.703, 2.784, 2.76], [9.353, 2.48, 8.508], [9.297, 8.991, 5.399], [6.694, 2.338, 6.816], [6.032, 2.559, 4.027], [4.935, 5.863, 7.745], [3.07, 0.501, 1.973], [3.191, 8.222, 10.165], [10.592, 4.698, 4.348], [10.653, 7.095, 5.981], [8.586, 8.358, 7.809], [5.674, 1.285, 0.654], [7.641, 5.652, 3.919], [1.471, 8.744, 8.215], [4.294, 5.59, 3.879], [0.945, 9.568, 5.684], [4.778, 8.352, 4.497], [3.328, 10.599, 6.532], [0.318, 1.172, 1.003], [4.842, 5.577, 10.535], [4.94, 9.906, 1.871], [5.984, 4.497, 1.752], [7.63, 8.33, 3.639], [8.63, 8.352, 0.883], [6.067, 7.174, 1.996], [10.204, 8.822, 9.743], [4.653, 8.583, 7.749], [0.316, 6.692, 0.757], [2.238, 1.034, 8.813], [6.718, 7.617, 6.178], [10.04, 9.828, 2.884], [0.87, 3.585, 9.64], [2.864, 2.624, 0.336], [9.811, 7.066, 3.277], [7.815, 6.031, 0.119], [6.539, 7.938, 9.395], [4.175, 0.656, 4.424], [9.346, 4.847, 1.826], [1.172, 1.606, 6.188], [8.141, 3.026, 0.165], [3.637, 10.519, 10.449], [2.292, 6.057, 9.199], [9.882, 6.146, 8.943], [9.38, 0.811, 5.266], [4.207, 2.716, 6.417], [5.938, 2.73, 9.5], [3.661, 3.562, 8.898], [1.495, 6.647, 3.805], [2.94, 6.456, 6.186], [8.652, 0.587, 0.821], [10.296, 0.225, 7.783], [3.581, 7.718, 1.863], [2.116, 3.863, 4.871], [6.903, 10.581, 6.157], [6.674, 10.686, 3.334], [8.992, 3.056, 6.057], [2.039, 9.473, 3.328], [8.957, 2.626, 3.412], [7.59, 0.059, 8.735]], "Zr": [[0.452, 5.537, 2.422], [4.836, 6.631, 5.732], [6.663, 4.434, 10.708], [10.489, 9.104, 7.304], [8.454, 1.221, 7.051], [3.141, 9.922, 8.451], [9.579, 2.782, 1.583], [8.153, 6.584, 2.099], [1.245, 5.562, 5.712], [4.081, 3.641, 4.533], [0.668, 2.026, 8.079], [7.532, 3.817, 4.801], [0.461, 8.384, 4.088], [1.139, 7.593, 10.038], [10.795, 2.788, 4.925], [10.005, 9.888, 0.847], [5.504, 3.878, 7.697], [2.182, 0.124, 4.866], [4.132, 1.63, 9.874]]}}, "structure_relaxed_by_dft": {"cubic_cell_side_angstrom": 10.767, "positions_angstrom": {"Hf": [[5.099, 1.188, 2.606], [7.358, 1.293, 10.209], [4.389, 5.749, 1.876], [8.479, 6.991, 5.263], [9.211, 4.497, 7.899], [8.414, 10.233, 4.11], [6.621, 9.095, 7.605], [5.114, 0.924, 6.173], [8.511, 7.475, 9.708], [4.604, 7.066, 9.225]], "Nb": [[2.454, 4.387, 10.073], [3.049, 9.346, 1.228], [1.863, 1.956, 1.816], [5.732, 8.684, 3.016]], "O": [[5.713, 4.656, 5.663], [7.271, 4.662, 8.597], [0.4, 4.043, 7.061], [1.203, 9.283, 0.648], [2.533, 5.146, 1.151], [1.146, 1.449, 3.611], [4.991, 0.412, 8.208], [0.676, 3.491, 2.13], [8.357, 5.326, 6.316], [3.664, 2.796, 2.739], [9.278, 2.461, 8.523], [9.257, 8.939, 5.385], [6.71, 2.357, 6.706], [5.981, 2.527, 4.029], [4.927, 5.835, 7.724], [3.036, 0.497, 1.931], [3.145, 8.151, 10.191], [10.507, 4.715, 4.393], [10.586, 7.065, 6.02], [8.505, 8.341, 7.79], [5.69, 1.302, 0.611], [7.6, 5.61, 3.918], [1.465, 8.69, 8.182], [4.255, 5.577, 3.87], [0.945, 9.532, 5.669], [4.742, 8.355, 4.491], [3.344, 10.571, 6.483], [0.344, 1.212, 0.961], [4.772, 5.513, 10.503], [4.909, 9.906, 1.828], [5.967, 4.456, 1.769], [7.545, 8.289, 3.641], [8.572, 8.324, 0.876], [6.059, 7.108, 1.965], [10.138, 8.795, 9.691], [4.586, 8.498, 7.703], [0.318, 6.721, 0.823], [2.274, 1.049, 8.741], [6.671, 7.591, 6.175], [9.976, 9.781, 2.87], [0.876, 3.561, 9.668], [2.935, 2.612, 0.31], [9.751, 7.043, 3.302], [7.768, 5.999, 0.124], [6.46, 7.924, 9.383], [4.159, 0.647, 4.361], [9.324, 4.826, 1.813], [1.17, 1.615, 6.153], [8.118, 3.047, 0.159], [3.65, 10.457, 10.365], [2.301, 6.031, 9.153], [9.869, 6.149, 8.938], [9.343, 0.806, 5.194], [4.19, 2.686, 6.39], [5.958, 2.702, 9.4], [3.666, 3.548, 8.829], [1.489, 6.631, 3.83], [2.914, 6.435, 6.202], [8.627, 0.627, 0.833], [10.275, 0.232, 7.722], [3.672, 7.719, 1.917], [2.075, 3.845, 4.849], [6.912, 10.523, 6.087], [6.62, 10.637, 3.279], [9.05, 3.031, 6.069], [2.027, 9.414, 3.283], [8.888, 2.643, 3.408], [7.596, 0.043, 8.67]], "Zr": [[0.449, 5.522, 2.459], [4.804, 6.629, 5.724], [6.621, 4.406, 10.667], [10.429, 9.036, 7.278], [8.457, 1.198, 6.986], [3.113, 9.875, 8.375], [9.533, 2.759, 1.574], [8.118, 6.539, 2.106], [1.216, 5.538, 5.753], [4.052, 3.63, 4.531], [0.671, 2.031, 8.047], [7.531, 3.771, 4.815], [0.441, 8.358, 4.08], [1.087, 7.536, 9.99], [0.026, 2.767, 4.84], [9.965, 9.855, 0.842], [5.498, 3.88, 7.642], [2.184, 0.109, 4.823], [4.161, 1.605, 9.771]]}}, "run_times": ["melt and quench on the learned potential PET-MAD-S 1.6 (with VASP's single points, to correct its pressure), 6 runs (100 to 104 atoms): 7,300 to 7,951 s each on 4 vCPUs (AMD EPYC).", "r²SCAN+rVV10 relaxation in VASP, 6 runs (100 to 104 atoms): 405 to 1,058 s each on 16 vCPUs (AMD EPYC, Intel Xeon).", "r²SCAN response to a field in VASP, 4 runs (100 to 104 atoms): 2,200 to 3,147 s each on 16 vCPUs (AMD EPYC).", "r²SCAN+rVV10 force constants in VASP, 4 runs (100 to 104 atoms): 587 to 880 s each on 16 vCPUs (AMD EPYC, Intel Xeon).", "r²SCAN+rVV10 elastic constants in VASP, 6 runs (100 to 104 atoms): 983 to 1,714 s each on 16 vCPUs (AMD EPYC, Intel Xeon).", "HSE06 levels in VASP, 4 runs (100 to 104 atoms): 319 to 620 s each on 16 vCPUs (AMD EPYC).", "r²SCAN optical spectrum in VASP, 4 runs (100 to 104 atoms): 980 to 1,721 s each on 16 vCPUs (AMD EPYC)."]}